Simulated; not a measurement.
{"formula": "Hg2SeS", "space_group": "P-4m2", "property": "electric field gradients and quadrupole couplings", "method": {"name": "r²SCAN+rVV10", "program": "dft", "known_error": "These runs use's own PAW data, which differ from the ground state's."}, "notes": ["The gradients are for atoms at rest. Vzz is the tensor's principal value of largest size. A coupling is the size of eQVzz/h, for the isotope's tabulated quadrupole moment Q (Stone, IAEA, INDC(NDS)-0833, 2021).", "Spin–orbit coupling is left out, which can move the gradients at and beside Hg. In our tests it moved some heavy elements' by next to nothing, and Bi's in Bi₂Se₃ by over half.", "We haven't compared a gradient at Hg with measurement, so the known error doesn't cover it."], "caution": "Some of these results are doubtful; see the notes after them.", "structure": {"cell": {"a": 4.255, "c": 6.024}, "sites": [["Hg", "2g", 0, 0.5, 0.2624], ["Se", "1a", 0, 0, 0], ["S", "1c", 0.5, 0.5, 0.5]], "relaxed_in": "r²SCAN+rVV10", "starting_structure": "a calculated one from the Materials Project"}, "values": {"sites": {"Hg": {"Vzz_1e21_V_per_m2": -2.19, "asymmetry": 0.98, "isotope": "201Hg", "quadrupole_coupling_size_MHz": 20.5, "highest_NQR_line_MHz": 11.8}, "Se": {"Vzz_1e21_V_per_m2": 3.11, "asymmetry": 0.0}, "S": {"Vzz_1e21_V_per_m2": -1.45, "asymmetry": 0.0, "isotope": "33S", "quadrupole_coupling_size_MHz": 2.43, "highest_NQR_line_MHz": 1.21}}}, "ground_state": {"method": "r²SCAN+rVV10", "program": "dft", "energy_above_hull_meV_per_atom": 38, "magnetic_order": "none"}, "notes_on_the_results": {"notes": ["At Se and S, a coarser mesh of k-points may change the gradient by up to a quarter, or by 0.04 × 10²¹ V/m² where it is small.", "Where the asymmetry is near 1, Vzz's sign and axis say little.", "The remaining notes are on the crystal's structure and ground state.", "The ground state's bands, in r²SCAN+rVV10, touch or overlap only slightly, and that functional can close a real gap."]}, "run_times": {"this_property": ["r²SCAN+rVV10 single point with electric field gradients (4 atoms, 8,788 k-points): 3.9 min on 4 vCPUs (Intel Xeon).", "r²SCAN+rVV10 single point with electric field gradients on a coarser k-mesh as a check (4 atoms, 3,528 k-points): 80 s on 4 vCPUs (Intel Xeon).", "Together these used 21 vCPU-minutes."]}}